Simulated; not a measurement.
{"formula": "Pd2ZnIn", "space_group": "P4/mmm", "property": "Bader charges", "method": {"name": "r²SCAN, with Bader's analysis of the density", "program": "our DFT code", "known_error": "In our tests on over 100 crystals, our DFT code's and VASP's mean charges of an element differed by 0.01 e in the median, and by about 0.3 e at most, in perchlorates, where our DFT code's match a calculation with all the electrons."}, "notes": ["A Bader charge is not an oxidation state: in a salt it's usually smaller, and in an alloy it also counts how the atoms share the space.", "Our own script averages the atoms' charges, and gives any maximum of the density on a bond between two like atoms of a non-metal or metalloid to those atoms.", "Electrons between the atoms, as in an electride, count as an atom's unless the density has a maximum there."], "values": {"mean_charges_e": {"Pd": -0.54, "Zn": 0.47, "In": 0.61}, "mean_basin_volumes_Å3": {"Pd": 17.6, "Zn": 11.6, "In": 16.0}}, "structure": {"cell": {"a": 3.065, "c": 6.676}, "sites": [["Pd", "2g", 0, 0, 0.2274], ["Zn", "1c", 0.5, 0.5, 0], ["In", "1d", 0.5, 0.5, 0.5]], "relaxed_in": "r²SCAN", "starting_structure": "a calculated one from the Alexandria database"}, "ground_state": {"method": "r²SCAN", "program": "our DFT code", "energy_above_hull_meV_per_atom": 30, "magnetic_order": "none"}, "run_times": {"this_property": ["Our DFT code, r²SCAN single point with Bader charges (4 atoms, 3,388 k-points): 29 s on 4 vCPUs (Intel Xeon)."]}}